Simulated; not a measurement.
{"formula": "Ti2AuC", "space_group": "Cmcm", "property": "Mössbauer parameters", "of": {"nucleus": "197Au"}, "method": {"name": "r²SCAN", "program": "dft", "known_error": "Those of linear gold(I) were 11 to 38% too small, and those of square-planar gold(III) up to 1.9 mm/s off, most of all where the measured one is near zero."}, "notes": ["Spin–orbit coupling is left out, which can move the gradients at and beside Au. In our tests it moved some heavy elements' by next to nothing, and Bi's in Bi₂Se₃ by over half.", "The line was fitted to shifts from −1.47 to +2.45 mm/s, so one outside that range may be further off."], "structure": {"cell": {"a": 3.018, "b": 16.671, "c": 4.368}, "sites": [["Ti", "4c", 0, 0.1114, 0.25], ["Ti", "4c", 0, 0.2859, 0.25], ["Au", "4c", 0, 0.4513, 0.25], ["C", "4c", 0, 0.6985, 0.25]], "relaxed_in": "r²SCAN", "starting_structure": "a calculated one from the Open Quantum Materials Database"}, "values": {"sites": {"Au": {"isomer_shift_mm_per_s": null, "quadrupole_splitting_mm_per_s": 2.0, "Vzz_1e21_V_per_m2": 18.9, "asymmetry": 0.02, "Vzz_axis": "along a (towards a neighbouring Au)"}}}, "ground_state": {"method": "r²SCAN", "program": "dft", "energy_above_hull_meV_per_atom": 1, "magnetic_order": "none"}, "notes_on_the_results": {"notes": ["The parameters are for atoms at rest. Velocities are for the γ ray of 77.3 keV. The splitting has the sign of eQVzz, for the ground level's tabulated quadrupole moment Q of +547 mb (Stone, IAEA, INDC(NDS)-0833, 2021).", "At Au the isomer shift comes out as +4.43 mm/s.", "By Löwdin's projections in the DFT code, Au's d orbitals hold 9.60 electrons, and dxy + dx²−y² − (dxz + dyz)/2 − dz² is −0.05, with z along the axis of Vzz. These counts move charge from anions to cations, so they compare only between sites with like neighbours, and to about 0.03 electron. A positive imbalance makes Vzz more positive, but uneven p orbitals, which aren't counted, often outweigh it.", "The isomer shift is against a source in Pt, from the density at the nucleus by a straight line that is fitted to the measured shifts of 12 sites. It misses those by nearly a fifth of their range, so the shift isn't given as a value."]}, "run_times": {"this_property": ["r²SCAN single point with electric field gradients (8 atoms, 3,600 k-points): 2.5 min on 4 vCPUs (Intel Xeon).", "r²SCAN single point with electric field gradients on a coarser k-mesh as a check (8 atoms, 1,800 k-points): 46 s on 4 vCPUs (Intel Xeon).", "r²SCAN single point (8 atoms, 960 k-points): 32 s on 4 vCPUs (AMD EPYC).", "Together these used 15 vCPU-minutes."]}}